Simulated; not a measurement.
{"material": "amorphous SiO₂/largely crystalline HfO₂ with an oxide layer of 75% Ta and 25% Be", "family": "dipole layers between amorphous silica and largely crystalline hafnia", "design": {"dopant": "Ta", "codopant": "Be", "share": 25}, "added_cations_1e14_per_cm2": {"Be": 1.81, "Ta": 5.44}, "method": "Learned potentials made this structure. NEP89 quenched the two films, and PET-MAD relaxed them, and then, with every mass set to 25 u, melted the middle of the stack at 5000 K, held it at 3200 K for 4.5 ps, cooled it to 1400 K in 9 ps and then to 100 K, and relaxed it. r²SCAN at 500 eV (PAW, Γ point, dipole correction) then relaxed it for up to 12 steps, towards 0.12 eV/Å. Atoms tagged 0 stayed where the potentials put them, and those tagged 2 moved as one body. The undoped stacks' and crystalline oxides' values were calculated beforehand in the DFT code, with the same PAW files. A threshold shift is the vacuum step of a blank, which is the same stack with a layer of HfO₂, less this stack's.", "check_against_measurements": "This method missed its check: for six elements, differences between mean shifts were 0.32 V off, where 0.25 was allowed and predicting no change gives 0.44. That supports a large change's direction, and not its size. The other quantities are unchecked. No measured shift was compared for Be.", "limits": "There is no silicon channel, gate metal or fixed charge, and the layer was put at the interface by hand. The potentials have no explicit long-range electrostatics. PET-MAD's energies favour large dipoles more than r²SCAN's do, so it probably exaggerates differences between layers. The slab's free faces can set its gap. The melt's height is fixed by an assumed volume for each oxide, which the added thickness mostly repeats.", "note": "This is one small glass. Its step scatters from glass to glass by 0.6 to 1.2 V, depending on the layer, so only the mean of many is a prediction. A state's shares are as the DFT code divides it among the atoms, and another division would give other shares.", "zero_of_the_shifts": "The blank only adds HfO₂ to HfO₂, which should shift nothing, yet its vacuum step lies 0.26 ± 0.05 V from that of the stack with no layer, for an unknown cause. So the zero of these shifts is unsure by about that much, and those from the blank were mostly more negative than the measured ones. This layer's mean shift is negative from the blank and positive from the stack with no layer, so the calculation doesn't show which way it moves a threshold.", "threshold_shift_of_all_cells_V": {"mean": -0.051, "standard_error": 0.069, "cells": 128, "mean_from_the_stack_with_no_layer": 0.214}, "r2SCAN": {"vacuum_step_hafnia_less_silica_eV": -1.899, "slab_gap_eV": 3.736, "highest_filled_state_shares": {"O": 0.94, "Si": 0.01, "Hf": 0.01, "Ta": 0.03, "Be": 0.02}, "lowest_empty_state_shares": {"O": 0.38, "Si": 0.0, "Hf": 0.57, "Ta": 0.05, "Be": 0.0}, "threshold_shift_V": 0.609, "largest_force_left_eV_per_angstrom": 0.285, "dopants": {"Be": {"effective_coordination_number": 3.29, "oxygen_bond_angstrom": 1.584, "share_of_its_oxygens_on_Si": 0.14, "share_of_its_oxygens_on_Hf": 0.57}, "Ta": {"effective_coordination_number": 4.63, "oxygen_bond_angstrom": 1.913, "share_of_its_oxygens_on_Si": 0.24, "share_of_its_oxygens_on_Hf": 0.72}}, "Si_O_Si_bridges": 43, "oxygens_on_one_Si": 10, "O_O_bonds": 0}, "structure_from_the_learned_potentials": {"cell_angstrom": [10.5, 10.5, 29.0], "elements": "O Si O Si O O O Si Si Si Si O O O O O O O Si O O O O O O O O Si Si O O O Si Si Si Si O O O O O Si O Si Si O O Si O O O Si Si Si O O Si O O O O O O O O O O Si Si O O Si O O O Hf Hf O O O O Hf Hf O O Hf O O O Hf Hf O Hf O O O O O O Hf Hf Hf O Hf Hf O O O O O O O O O Hf Hf Hf O O O O Hf Hf O O O Hf O O Hf O Hf Hf O Hf O O O O Hf O O O O Ta O O O Be Ta O O O O Ta O O O O O Ta Ta O O O Be O Ta O", "tags": "0001110010001000011100110010001011000011000011100001111111001111101111101221112211222212211111211122221112111111111222212222221111212121221222221111111111111111111111111", "positions_angstrom": [[5.39, 8.342, 5.667], [2.246, 3.444, 5.751], [2.34, 6.485, 7.735], [2.597, 9.186, 14.69], [8.776, 4.906, 10.46], [5.984, 10.22, 12.56], [1.194, 2.421, 5.033], [0.856, 8.887, 6.249], [7.322, 4.487, 9.878], [4.861, 2.137, 6.365], [2.404, 6.354, 6.106], [0.125, 1.775, 7.358], [0.762, 9.203, 12.276], [1.341, 10.381, 5.812], [5.27, 7.155, 7.982], [6.27, 3.005, 6.377], [5.158, 4.375, 8.226], [3.992, 2.399, 10.303], [2.629, 1.559, 10.662], [4.555, 5.63, 15.14], [3.773, 2.955, 5.458], [7.704, 4.504, 8.261], [4.956, 8.225, 17.761], [4.508, 6.276, 12.585], [3.962, 6.274, 5.737], [1.108, 8.76, 7.847], [2.044, 8.076, 10.149], [6.443, 4.4, 7.23], [5.823, 9.786, 6.28], [7.312, 9.922, 5.692], [7.763, 9.949, 10.619], [1.628, 7.661, 5.511], [6.083, 6.207, 12.193], [6.115, 1.01, 13.57], [0.986, 2.712, 8.338], [5.941, 8.342, 8.838], [6.418, 5.698, 6.238], [5.719, 9.681, 7.909], [0.993, 9.449, 15.018], [2.358, 10.461, 10.573], [4.353, 1.982, 7.916], [0.433, 1.247, 5.855], [5.031, 0.62, 5.807], [8.786, 10.09, 6.244], [1.166, 9.35, 10.724], [5.439, 8.71, 10.323], [3.035, 7.68, 14.356], [1.553, 7.498, 8.748], [9.752, 8.802, 5.981], [9.444, 0.815, 5.392], [1.853, 4.984, 5.416], [3.135, 1.306, 13.492], [10.344, 5.143, 9.989], [3.563, 6.162, 13.947], [3.084, 10.176, 13.5], [10.188, 9.43, 9.91], [6.55, 9.206, 11.451], [6.449, 3.046, 9.913], [0.121, 3.906, 8.985], [8.699, 10.322, 7.86], [7.627, 8.176, 8.891], [6.323, 5.496, 10.738], [4.676, 1.78, 13.505], [0.243, 6.529, 9.197], [1.517, 2.002, 9.628], [2.088, 3.343, 7.35], [0.665, 5.113, 11.391], [8.644, 9.459, 9.298], [4.978, 2.944, 9.128], [7.368, 1.913, 13.296], [6.153, 0.472, 15.178], [5.295, 6.881, 6.38], [3.513, 9.664, 15.998], [7.777, 0.53, 23.963], [7.449, 9.28, 22.15], [5.513, 5.847, 19.614], [10.093, 9.915, 16.764], [0.954, 7.182, 20.238], [10.218, 0.534, 23.912], [4.92, 9.286, 21.953], [1.941, 6.189, 17.615], [7.346, 1.556, 16.671], [1.087, 4.029, 22.438], [2.526, 4.028, 23.965], [4.967, 7.534, 23.912], [8.923, 5.78, 23.538], [8.958, 3.81, 19.741], [7.777, 4.029, 23.967], [2.2, 2.28, 22.15], [9.987, 2.202, 19.322], [8.041, 7.198, 14.21], [4.217, 0.697, 18.733], [6.044, 5.037, 16.29], [9.297, 0.466, 20.104], [2.527, 0.529, 23.964], [0.41, 3.9, 15.134], [6.879, 6.172, 18.138], [1.419, 1.196, 20.0], [7.449, 2.281, 22.151], [3.672, 5.779, 23.539], [3.672, 9.278, 23.538], [6.337, 4.031, 22.44], [9.883, 5.918, 17.894], [9.968, 5.47, 19.875], [8.665, 9.179, 20.257], [2.199, 9.28, 22.15], [3.214, 9.046, 19.583], [3.429, 3.032, 19.658], [6.947, 5.666, 13.444], [1.125, 3.977, 20.343], [9.263, 0.353, 15.261], [6.071, 4.077, 20.353], [0.902, 3.25, 17.995], [6.19, 7.778, 20.274], [5.344, 2.229, 19.724], [1.086, 0.53, 22.439], [8.923, 2.28, 23.54], [10.218, 4.035, 23.909], [10.172, 2.287, 21.954], [6.797, 3.297, 15.895], [7.778, 7.53, 23.964], [1.087, 7.53, 22.436], [8.922, 9.28, 23.539], [2.527, 7.528, 23.962], [10.171, 9.289, 21.953], [10.17, 5.788, 21.953], [5.22, 9.41, 19.412], [8.816, 9.01, 18.252], [9.162, 1.371, 17.626], [2.785, 4.46, 18.305], [2.199, 5.778, 22.15], [2.322, 0.17, 18.519], [6.336, 7.53, 22.438], [6.552, 2.317, 18.26], [6.336, 0.529, 22.438], [8.799, 7.133, 19.891], [7.45, 5.779, 22.152], [10.218, 7.535, 23.909], [6.299, 0.417, 20.339], [3.672, 2.279, 23.54], [4.922, 2.285, 21.956], [4.967, 4.034, 23.911], [4.968, 0.531, 23.91], [4.92, 5.788, 21.955], [8.525, 7.074, 17.545], [1.206, 8.99, 18.01], [9.811, 6.344, 13.72], [8.626, 8.964, 13.362], [2.146, 2.623, 20.418], [1.391, 2.742, 16.13], [9.211, 8.121, 16.028], [9.538, 3.589, 12.956], [3.519, 6.236, 19.605], [1.188, 0.87, 17.022], [2.184, 7.492, 18.906], [4.806, 4.77, 17.966], [2.237, 5.286, 13.682], [6.803, 7.734, 12.178], [2.236, 1.76, 14.737], [6.326, 8.17, 15.17], [0.311, 4.865, 13.285], [10.068, 10.042, 13.564], [7.798, 6.093, 15.954], [2.387, 1.938, 12.208], [6.461, 10.218, 17.575], [8.81, 2.252, 12.943], [9.776, 1.049, 12.634], [5.423, 9.312, 16.241], [2.988, 3.571, 16.543]]}, "structure_after_r2SCAN": {"cell_angstrom": [10.5, 10.5, 29.0], "elements": "O Si O Si O O O Si Si Si Si O O O O O O O Si O O O O O O O O Si Si O O O Si Si Si Si O O O O O Si O Si Si O O Si O O O Si Si Si O O Si O O O O O O O O O O Si Si O O Si O O O Hf Hf O O O O Hf Hf O O Hf O O O Hf Hf O Hf O O O O O O Hf Hf Hf O Hf Hf O O O O O O O O O Hf Hf Hf O O O O Hf Hf O O O Hf O O Hf O Hf Hf O Hf O O O O Hf O O O O Ta O O O Be Ta O O O O Ta O O O O O Ta Ta O O O Be O Ta O", "tags": "0001110010001000011100110010001011000011000011100001111111001111101111101221112211222212211111211122221112111111111222212222221111212121221222221111111111111111111111111", "positions_angstrom": [[5.39, 8.342, 5.667], [2.246, 3.444, 5.751], [2.34, 6.485, 7.735], [2.818, 9.296, 14.646], [8.822, 4.904, 10.457], [6.086, 10.18, 12.546], [1.194, 2.421, 5.033], [0.856, 8.887, 6.249], [7.368, 4.472, 9.879], [4.861, 2.137, 6.365], [2.404, 6.354, 6.106], [0.125, 1.775, 7.358], [0.896, 9.253, 12.232], [1.341, 10.381, 5.812], [5.27, 7.155, 7.982], [6.27, 3.005, 6.377], [5.158, 4.375, 8.226], [4.045, 2.398, 10.284], [2.684, 1.552, 10.599], [4.693, 5.641, 15.026], [3.773, 2.955, 5.458], [7.704, 4.504, 8.261], [4.857, 8.234, 17.67], [4.63, 6.422, 12.543], [3.962, 6.274, 5.737], [1.108, 8.76, 7.847], [2.078, 8.061, 10.137], [6.443, 4.4, 7.23], [5.823, 9.786, 6.28], [7.312, 9.922, 5.692], [7.799, 9.987, 10.574], [1.628, 7.661, 5.511], [6.194, 6.23, 12.208], [6.266, 0.981, 13.514], [0.986, 2.712, 8.338], [5.941, 8.342, 8.838], [6.418, 5.698, 6.238], [5.719, 9.681, 7.909], [1.217, 9.597, 14.912], [2.414, 10.461, 10.437], [4.353, 1.982, 7.916], [0.433, 1.247, 5.855], [5.031, 0.62, 5.807], [8.786, 10.09, 6.244], [1.22, 9.363, 10.663], [5.489, 8.685, 10.347], [3.239, 7.764, 14.421], [1.553, 7.498, 8.748], [9.752, 8.802, 5.981], [9.444, 0.815, 5.392], [1.853, 4.984, 5.416], [3.319, 1.297, 13.399], [10.379, 5.145, 9.964], [3.699, 6.262, 13.904], [3.314, 10.168, 13.371], [10.212, 9.411, 9.9], [6.646, 9.192, 11.417], [6.489, 3.035, 9.893], [0.121, 3.906, 8.985], [8.699, 10.322, 7.86], [7.635, 8.173, 8.889], [6.396, 5.46, 10.788], [4.856, 1.799, 13.429], [0.234, 6.548, 9.198], [1.53, 2.056, 9.652], [2.088, 3.343, 7.35], [0.794, 5.058, 11.302], [8.669, 9.452, 9.273], [5.015, 2.94, 9.108], [7.546, 1.863, 13.267], [6.352, 0.438, 15.118], [5.295, 6.881, 6.38], [3.734, 9.86, 15.922], [8.261, 0.572, 23.727], [7.933, 9.322, 21.914], [6.006, 5.872, 19.341], [10.432, 10.061, 16.655], [1.552, 7.219, 19.976], [10.702, 0.577, 23.676], [5.404, 9.329, 21.718], [2.406, 6.223, 17.385], [7.729, 1.652, 16.325], [1.57, 4.072, 22.203], [3.01, 4.071, 23.729], [5.451, 7.577, 23.676], [9.407, 5.822, 23.303], [9.469, 3.907, 19.54], [8.261, 4.072, 23.731], [2.684, 2.322, 21.915], [10.44, 2.26, 19.099], [8.307, 7.333, 14.04], [4.64, 0.72, 18.55], [6.449, 5.181, 15.844], [9.862, 0.445, 19.81], [3.011, 0.571, 23.729], [0.663, 3.977, 15.014], [7.267, 6.429, 17.839], [1.894, 1.298, 19.753], [7.933, 2.324, 21.916], [4.155, 5.822, 23.304], [4.156, 9.321, 23.302], [6.82, 4.074, 22.204], [10.314, 6.031, 17.667], [10.527, 5.551, 19.619], [9.095, 9.199, 20.015], [2.683, 9.322, 21.914], [3.536, 9.196, 19.541], [3.891, 3.109, 19.392], [7.018, 5.721, 13.519], [1.626, 4.047, 20.135], [9.462, 0.464, 15.172], [6.559, 4.105, 20.086], [1.27, 3.403, 17.82], [6.654, 7.819, 20.037], [5.777, 2.265, 19.478], [1.57, 0.572, 22.203], [9.407, 2.323, 23.304], [10.702, 4.078, 23.673], [10.656, 2.329, 21.719], [7.215, 3.411, 15.641], [8.262, 7.572, 23.728], [1.571, 7.572, 22.201], [9.406, 9.322, 23.303], [3.011, 7.571, 23.727], [10.655, 9.332, 21.717], [10.654, 5.831, 21.717], [5.556, 9.444, 19.337], [9.236, 9.027, 18.008], [9.472, 1.5, 17.439], [3.344, 4.544, 18.015], [2.683, 5.821, 21.914], [2.755, 0.198, 18.29], [6.82, 7.572, 22.203], [6.858, 2.227, 17.924], [6.82, 0.572, 22.202], [9.361, 7.225, 19.798], [7.933, 5.822, 21.917], [10.702, 7.577, 23.674], [6.732, 0.462, 20.125], [4.156, 2.321, 23.305], [5.406, 2.328, 21.72], [5.451, 4.076, 23.676], [5.452, 0.574, 23.675], [5.404, 5.831, 21.719], [8.947, 7.143, 17.235], [1.652, 9.023, 17.759], [9.988, 6.467, 13.444], [8.735, 9.148, 13.217], [2.601, 2.705, 20.149], [1.687, 2.834, 15.999], [9.493, 8.257, 15.72], [9.62, 3.676, 12.96], [4.033, 6.22, 19.354], [1.454, 0.999, 16.966], [2.772, 7.576, 18.612], [5.34, 4.814, 17.643], [2.361, 5.436, 13.573], [6.998, 7.718, 12.123], [2.414, 1.714, 14.643], [6.548, 8.048, 15.198], [0.457, 4.926, 13.189], [10.223, 10.158, 13.472], [8.319, 6.078, 15.688], [2.496, 1.899, 12.156], [6.76, 9.954, 17.508], [8.961, 2.31, 12.874], [9.972, 1.157, 12.519], [5.638, 9.273, 16.194], [3.356, 3.556, 16.297]]}, "run_times": ["melt and quench of 2 cells with the learned potential PET-MAD, 64 runs (169 atoms): 2,091 to 5,476 s each on 4 vCPUs (AMD EPYC, Intel Xeon).", "r²SCAN relaxation, 128 runs (169 atoms): 141 to 1,250 s each on 16 vCPUs (AMD EPYC, Intel Xeon).", "HSE06 single point, 4 runs (169 atoms): 439 to 1,078 s each on 16 vCPUs (AMD EPYC, Intel Xeon)."]}